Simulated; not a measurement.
{"material": "amorphous SiO₂/largely crystalline HfO₂ with an oxide layer of 75% Na and 25% Li", "family": "dipole layers between amorphous silica and largely crystalline hafnia", "design": {"dopant": "Li", "codopant": "Na", "share": 75}, "added_cations_1e14_per_cm2": {"Li": 1.81, "Na": 5.44}, "method": "Learned potentials made this structure. NEP89 quenched the two films, and PET-MAD relaxed them, and then, with every mass set to 25 u, melted the middle of the stack at 5000 K, held it at 3200 K for 4.5 ps, cooled it to 1400 K in 9 ps and then to 100 K, and relaxed it. r²SCAN at 500 eV (PAW, Γ point, dipole correction) then relaxed it for up to 12 steps, towards 0.12 eV/Å. Atoms tagged 0 stayed where the potentials put them, and those tagged 2 moved as one body. The undoped stacks' and crystalline oxides' values were calculated beforehand in the DFT code, with the same PAW files. A threshold shift is the vacuum step of a blank, which is the same stack with a layer of HfO₂, less this stack's.", "check_against_measurements": "This method missed its check: for six elements, differences between mean shifts were 0.32 V off, where 0.25 was allowed and predicting no change gives 0.44. That supports a large change's direction, and not its size. The other quantities are unchecked. No measured shift was compared for Li. No measured shift was compared for Na.", "limits": "There is no silicon channel, gate metal or fixed charge, and the layer was put at the interface by hand. The potentials have no explicit long-range electrostatics. PET-MAD's energies favour large dipoles more than r²SCAN's do, so it probably exaggerates differences between layers. The slab's free faces can set its gap. The melt's height is fixed by an assumed volume for each oxide, which the added thickness mostly repeats.", "note": "This is one small glass. Its step scatters from glass to glass by 0.6 to 1.2 V, depending on the layer, so only the mean of many is a prediction. A state's shares are as the DFT code divides it among the atoms, and another division would give other shares.", "zero_of_the_shifts": "The blank only adds HfO₂ to HfO₂, which should shift nothing, yet its vacuum step lies 0.26 ± 0.05 V from that of the stack with no layer, for an unknown cause. So the zero of these shifts is unsure by about that much, and those from the blank were mostly more negative than the measured ones.", "threshold_shift_of_all_cells_V": {"mean": -1.454, "standard_error": 0.088, "cells": 125, "mean_from_the_stack_with_no_layer": -1.189}, "r2SCAN": {"vacuum_step_hafnia_less_silica_eV": 1.185, "slab_gap_eV": 3.034, "highest_filled_state_shares": {"Si": 0.0, "O": 0.92, "Hf": 0.05, "Na": 0.02, "Li": 0.0}, "lowest_empty_state_shares": {"Si": 0.3, "O": 0.66, "Hf": 0.0, "Na": 0.04, "Li": 0.0}, "threshold_shift_V": -2.713, "largest_force_left_eV_per_angstrom": 0.087, "dopants": {"Li": {"effective_coordination_number": 3.06, "oxygen_bond_angstrom": 1.982, "share_of_its_oxygens_on_Si": 0.57, "share_of_its_oxygens_on_Hf": 0.57}, "Na": {"effective_coordination_number": 4.34, "oxygen_bond_angstrom": 2.424, "share_of_its_oxygens_on_Si": 0.58, "share_of_its_oxygens_on_Hf": 0.58}}, "Si_O_Si_bridges": 45, "oxygens_on_one_Si": 7, "O_O_bonds": 0}, "structure_from_the_learned_potentials": {"cell_angstrom": [10.5, 10.5, 28.0], "elements": "Si O O O O O O O O O Si O Si O O Si Si Si O O O O Si O O O O O Si O O Si O O O Si Si O O O O O O O O Si O Si O O Si Si Si O Si Si Si Si O O Si O O Si O O O Si O O Si O O O Hf Hf Hf O O Hf Hf O O O O Hf O O O Hf O O Hf O O O Hf O O Hf Hf Hf O Hf O O O O Hf O Hf O O O Hf Hf O O O O Hf O Hf O Hf O O O O Hf O O O O O O O Hf O O O O Hf Hf O Na Na Na Na Na Na O O Li O Li", "tags": "101111111000101100001001001001001111110001001000101111111000110011000111211211111111222211121212121221211221222221112122212122121222112111211222111111111111", "positions_angstrom": [[6.449, 4.172, 12.141], [1.604, 3.578, 8.712], [9.098, 1.66, 9.621], [2.977, 3.464, 11.051], [7.79, 5.439, 11.985], [8.119, 9.823, 10.064], [7.132, 0.328, 12.446], [5.681, 4.909, 10.752], [5.549, 9.623, 10.719], [5.848, 6.997, 9.075], [1.526, 3.075, 7.179], [8.261, 9.441, 5.447], [8.127, 1.657, 12.769], [1.726, 1.472, 7.113], [9.732, 7.188, 12.28], [0.566, 7.538, 13.293], [8.939, 3.014, 6.094], [4.393, 4.19, 7.121], [9.164, 0.213, 7.571], [5.529, 4.785, 6.062], [4.377, 1.434, 10.242], [5.599, 0.946, 6.276], [9.341, 0.075, 5.953], [9.554, 1.112, 12.177], [7.541, 5.536, 7.632], [2.897, 3.779, 6.515], [5.192, 2.987, 12.294], [0.413, 10.182, 5.691], [8.28, 0.438, 8.891], [1.863, 6.919, 12.427], [4.138, 5.215, 8.353], [7.196, 8.347, 6.08], [0.462, 2.796, 10.886], [7.365, 8.175, 11.93], [0.611, 0.069, 10.259], [10.242, 1.354, 10.747], [1.539, 9.392, 9.562], [6.494, 4.498, 13.789], [1.435, 9.415, 7.931], [3.192, 10.084, 6.043], [8.231, 4.339, 5.39], [8.178, 1.982, 14.332], [5.116, 2.912, 7.816], [6.744, 0.899, 8.606], [8.395, 6.77, 9.86], [7.1, 5.345, 6.072], [7.702, 2.66, 7.117], [7.386, 6.855, 8.576], [2.973, 9.71, 10.276], [7.171, 6.848, 5.392], [1.612, 3.778, 10.297], [4.828, 5.854, 9.715], [3.919, 2.238, 11.614], [7.644, 2.962, 11.882], [4.406, 10.377, 9.859], [8.329, 6.892, 11.53], [7.052, 9.636, 11.301], [1.708, 10.411, 6.675], [7.702, 8.119, 7.609], [9.097, 1.572, 5.302], [5.634, 4.322, 15.172], [4.732, 5.65, 15.33], [4.488, 10.1, 8.272], [6.295, 1.896, 7.414], [1.228, 7.88, 10.024], [3.234, 1.208, 12.632], [5.653, 8.899, 6.097], [4.717, 10.113, 6.663], [10.487, 3.394, 6.605], [1.17, 5.314, 10.503], [1.993, 6.684, 10.853], [3.566, 6.568, 10.45], [4.629, 5.957, 22.698], [0.977, 5.995, 19.042], [4.928, 6.092, 17.351], [6.068, 9.46, 21.171], [9.411, 2.278, 16.015], [0.398, 6.628, 14.619], [0.931, 9.091, 13.457], [7.714, 0.671, 18.477], [2.413, 7.729, 18.62], [3.534, 6.065, 18.846], [9.192, 4.356, 16.53], [6.336, 5.924, 18.901], [2.187, 5.959, 22.647], [0.817, 2.46, 21.166], [9.88, 9.459, 22.698], [4.953, 0.71, 20.88], [3.522, 9.485, 18.912], [4.949, 2.309, 17.358], [8.8, 9.447, 18.845], [10.202, 7.71, 20.883], [4.943, 9.469, 17.531], [4.954, 7.708, 20.884], [9.068, 7.722, 16.923], [10.203, 4.21, 20.882], [10.302, 9.39, 17.447], [2.187, 2.46, 22.639], [3.77, 7.803, 16.958], [8.734, 4.208, 22.275], [6.071, 2.459, 21.176], [7.754, 4.189, 18.312], [9.88, 5.959, 22.698], [7.707, 7.654, 18.535], [3.566, 2.318, 18.798], [4.953, 4.208, 20.884], [2.229, 0.707, 20.684], [0.516, 2.424, 15.111], [0.818, 5.96, 21.172], [2.187, 9.463, 22.644], [3.481, 4.207, 22.272], [7.438, 2.462, 22.654], [7.481, 4.205, 20.691], [6.345, 2.516, 18.909], [2.413, 4.184, 18.579], [10.388, 5.973, 17.227], [7.481, 0.714, 20.691], [1.122, 2.496, 19.014], [7.48, 7.709, 20.69], [4.628, 9.458, 22.695], [3.481, 0.707, 22.269], [8.746, 2.404, 18.12], [6.068, 5.958, 21.174], [6.536, 4.332, 16.614], [3.482, 7.708, 22.273], [7.438, 9.462, 22.644], [6.283, 9.445, 19.063], [2.231, 4.211, 20.685], [1.001, 9.424, 19.098], [8.732, 7.708, 22.274], [9.882, 2.458, 22.695], [10.202, 0.708, 20.88], [6.316, 7.852, 17.034], [3.8, 0.622, 16.92], [4.629, 2.456, 22.698], [4.096, 4.188, 17.402], [1.498, 4.809, 16.876], [2.273, 0.755, 18.529], [7.438, 5.96, 22.646], [1.106, 0.321, 16.961], [8.851, 5.862, 18.648], [2.23, 7.709, 20.689], [0.818, 9.459, 21.17], [8.734, 0.709, 22.274], [4.897, 2.876, 15.288], [5.215, 1.233, 13.92], [7.776, 8.998, 15.497], [9.051, 5.143, 14.19], [2.353, 3.727, 15.116], [8.816, 4.103, 10.138], [1.53, 0.465, 14.776], [6.296, 0.579, 17.037], [8.952, 0.283, 16.641], [2.121, 7.045, 15.611], [1.095, 7.75, 17.063], [2.188, 10.079, 12.325]]}, "structure_after_r2SCAN": {"cell_angstrom": [10.5, 10.5, 28.0], "elements": "Si O O O O O O O O O Si O Si O O Si Si Si O O O O Si O O O O O Si O O Si O O O Si Si O O O O O O O O Si O Si O O Si Si Si O Si Si Si Si O O Si O O Si O O O Si O O Si O O O Hf Hf Hf O O Hf Hf O O O O Hf O O O Hf O O Hf O O O Hf O O Hf Hf Hf O Hf O O O O Hf O Hf O O O Hf Hf O O O O Hf O Hf O Hf O O O O Hf O O O O O O O Hf O O O O Hf Hf O Na Na Na Na Na Na O O Li O Li", "tags": "101111111000101100001001001001001111110001001000101111111000110011000111211211111111222211121212121221211221222221112122212122121222112111211222111111111111", "positions_angstrom": [[6.459, 4.143, 11.938], [1.604, 3.578, 8.712], [9.129, 1.64, 9.602], [3.031, 3.467, 11.063], [7.938, 5.453, 11.862], [8.094, 9.799, 10.028], [7.133, 0.334, 12.382], [5.748, 4.878, 10.597], [5.507, 9.643, 10.708], [5.848, 6.997, 9.075], [1.526, 3.075, 7.179], [8.261, 9.441, 5.447], [8.091, 1.72, 12.641], [1.726, 1.472, 7.113], [9.746, 7.496, 11.9], [0.382, 7.718, 13.086], [8.939, 3.014, 6.094], [4.393, 4.19, 7.121], [9.164, 0.213, 7.571], [5.529, 4.785, 6.062], [4.256, 1.422, 10.13], [5.599, 0.946, 6.276], [9.341, 0.075, 5.953], [9.532, 1.106, 12.154], [7.541, 5.536, 7.632], [2.897, 3.779, 6.515], [5.318, 2.862, 12.082], [0.413, 10.182, 5.691], [8.28, 0.438, 8.891], [1.752, 6.963, 12.413], [4.138, 5.215, 8.353], [7.196, 8.347, 6.08], [0.559, 2.68, 10.869], [7.266, 8.148, 11.864], [0.557, -0.03, 10.235], [10.255, 1.288, 10.738], [1.516, 9.325, 9.56], [6.244, 4.742, 13.435], [1.435, 9.415, 7.931], [3.192, 10.084, 6.043], [8.231, 4.339, 5.39], [7.988, 2.227, 14.13], [5.116, 2.912, 7.816], [6.744, 0.899, 8.606], [8.429, 6.808, 9.778], [7.1, 5.345, 6.072], [7.702, 2.66, 7.117], [7.386, 6.855, 8.576], [2.949, 9.64, 10.272], [7.171, 6.848, 5.392], [1.658, 3.723, 10.309], [4.823, 5.86, 9.697], [3.955, 2.188, 11.563], [7.698, 2.998, 11.658], [4.352, 10.354, 9.849], [8.324, 6.945, 11.433], [7.018, 9.634, 11.259], [1.708, 10.411, 6.675], [7.702, 8.119, 7.609], [9.097, 1.572, 5.302], [5.219, 4.695, 14.696], [4.258, 5.989, 14.711], [4.488, 10.1, 8.272], [6.295, 1.896, 7.414], [1.264, 7.778, 9.919], [3.29, 1.158, 12.58], [5.653, 8.899, 6.097], [4.717, 10.113, 6.663], [10.487, 3.394, 6.605], [1.169, 5.24, 10.56], [1.973, 6.639, 10.864], [3.563, 6.5, 10.499], [3.932, 6.365, 22.052], [0.341, 6.397, 18.406], [4.345, 6.477, 16.764], [5.371, 9.868, 20.525], [9.334, 2.483, 15.828], [-0.113, 6.81, 14.317], [0.888, 9.213, 13.304], [7.015, 0.995, 17.838], [1.779, 8.132, 18.01], [2.93, 6.477, 18.248], [8.798, 4.572, 16.167], [5.69, 6.361, 18.325], [1.491, 6.367, 22.001], [0.121, 2.867, 20.52], [9.183, 9.867, 22.052], [4.256, 1.118, 20.234], [2.866, 9.89, 18.265], [4.274, 2.678, 16.804], [8.144, 9.775, 18.289], [9.505, 8.117, 20.237], [4.266, 9.848, 16.88], [4.257, 8.116, 20.238], [8.446, 8.086, 16.299], [9.507, 4.618, 20.236], [9.591, 9.75, 16.867], [1.491, 2.868, 21.993], [3.137, 8.156, 16.324], [8.037, 4.616, 21.629], [5.374, 2.867, 20.53], [7.241, 4.514, 17.785], [9.183, 6.367, 22.052], [7.062, 7.998, 17.925], [2.894, 2.719, 18.235], [4.256, 4.616, 20.238], [1.532, 1.115, 20.038], [0.155, 3.02, 14.552], [0.122, 6.368, 20.526], [1.491, 9.871, 21.998], [2.784, 4.615, 21.626], [6.742, 2.87, 22.008], [6.784, 4.613, 20.045], [5.693, 2.869, 18.265], [1.81, 4.633, 17.961], [9.795, 6.374, 16.58], [6.784, 1.122, 20.045], [0.43, 2.948, 18.262], [6.783, 8.117, 20.044], [3.932, 9.866, 22.049], [2.785, 1.115, 21.624], [8.146, 2.681, 17.704], [5.371, 6.366, 20.528], [6.038, 4.824, 16.137], [2.786, 8.115, 21.627], [6.741, 9.87, 21.998], [5.594, 9.868, 18.405], [1.534, 4.619, 20.039], [0.363, 9.887, 18.442], [8.036, 8.116, 21.628], [9.185, 2.866, 22.049], [9.505, 1.116, 20.234], [5.679, 8.238, 16.413], [3.03, 1.029, 16.297], [3.932, 2.864, 22.052], [3.507, 4.572, 16.805], [1.047, 5.381, 16.244], [1.59, 1.186, 17.916], [6.742, 6.368, 22.0], [0.221, 0.947, 16.373], [8.219, 6.272, 18.028], [1.534, 8.117, 20.043], [0.121, 9.867, 20.524], [8.037, 1.116, 21.628], [4.436, 3.275, 14.773], [5.422, 1.47, 14.021], [7.161, 9.139, 14.808], [9.211, 4.774, 13.807], [2.081, 4.34, 14.56], [8.998, 4.191, 10.137], [1.434, 1.06, 14.394], [5.564, 0.956, 16.345], [8.212, 0.573, 16.113], [1.659, 7.3, 15.285], [0.476, 8.219, 16.478], [2.368, 9.979, 12.392]]}, "run_times": ["melt and quench of 2 cells with the learned potential PET-MAD, 64 runs (156 atoms): 2,071 to 7,393 s each on 4 vCPUs (AMD EPYC, Intel Xeon).", "r²SCAN relaxation, 126 runs (156 atoms): 105 to 1,042 s each on 16 vCPUs (AMD EPYC, Intel Xeon).", "HSE06 single point, 4 runs (156 atoms): 309 to 415 s each on 16 vCPUs (AMD EPYC)."]}